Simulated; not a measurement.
{"formula": "PrPS", "space_group": "Pnma", "property": "refractive index and optical absorption", "method": {"name": "r²SCAN by independent particles, moved to HSE06's gap, without excitons, local fields, phonons or spin–orbit coupling", "program": "our DFT code"}, "notes": ["The 4f electrons of Pr are held in the core, so every transition from or to them is missing, and the real crystal can absorb light below these onsets.", "The onsets share the error of HSE06's gap. In our tests on six semiconductors with 4f electrons in the core, HSE06's gap was narrower than the measured one, mostly an edge of absorption, by 0.35 eV on average and by up to 0.6.", "Coordinates of k are in the reciprocal axes of the conventional cell.", "The remaining notes are on the crystal's structure and ground state.", "Pr is calculated as trivalent, with its 4f electrons held in the core, so their moment and levels are left out. Its PAW file is pslibrary's, regenerated with an added f projector that was set by agreement with VASP."], "caution": "Some of these results are doubtful; see the notes after them.", "values": {"refractive_index_at_long_wavelengths": 3.07, "electronic_permittivity": 9.43, "refractive_index_at_589_nm": 3.37, "refractive_index_at_589_nm_by_polarisation": {"along a": 3.42, "along b": 3.61, "along c": 3.11}, "birefringence_at_long_wavelengths": 0.15, "birefringence_at_589_nm": 0.507, "abbe_number": null, "onset_of_direct_absorption_at_1_per_μm_eV": 1.43, "onset_above_band_gap_eV": 0.72, "onset_of_direct_absorption_at_10_per_μm_eV": 2.93, "direct_absorption_at_589_nm_per_μm": 6.5, "efficiency_of_an_ideal_solar_cell_0.5_μm_thick_by_direct_absorption_percent": 12.6}, "structure": {"cell": {"a": 5.638, "b": 5.562, "c": 17.316}, "sites": [["Pr", "4c", 0.0175, 0.25, 0.1372], ["Pr", "4c", 0.4828, 0.25, 0.8517], ["P", "8d", 0.1926, 0.0467, 0.5028], ["S", "4c", 0.016, 0.25, 0.3105], ["S", "4c", 0.487, 0.25, 0.6822]], "relaxed_in": "r²SCAN", "starting_structure": "a calculated one from the Materials Project"}, "ground_state": {"method": "r²SCAN", "program": "our DFT code", "energy_above_hull_meV_per_atom": 0, "magnetic_order_without_4f_moments": "none"}, "notes_on_the_results": {"notes": ["Every transition is moved up by 0.41 eV, which makes the least direct gap 1.24 eV, as in HSE06. The band gap in HSE06 is 0.72 eV, and without phonons nothing is absorbed between the two.", "The transition across r²SCAN's least direct gap, at a point near k = (0.48, 0, 0), is weak: its Kane energy 2|p|²/m is 0.02 eV, as a mean over polarisations (0.00 along a, 0.07 along b and 0.00 along c). Several states lie at each end, and the Kane energy is summed over those at one end. The first transition at that point whose mean Kane energy is 1 eV or more lies 1.77 eV higher.", "Some polarisation reaches 1 per μm at 1.42 eV, and at 1.93 eV all of them do, a spread of 0.51 eV. By axis, it is first reached at 1.93 eV along a, 1.88 eV along b and 1.42 eV along c.", "Up to 8 eV, the mean ε₂, smoothed, has a peak of 12 at 5.4 eV.", "Light of 589 nm lies above the direct gap, so the index there is the real part of a complex one, which we haven't tested and which can change fast with the wavelength. The mean index rises by 0.0888 from 656 to 486 nm, for an Abbe number of 26.8, which doesn't count, since the crystal absorbs at or near those wavelengths.", "Sunlight (AM1.5G) offers 59.8 mA/cm² above the band gap of 0.72 eV, of which a film 500 nm thick on a mirror, with no reflection at its front, absorbs 32.4 by direct transitions. With only the radiative loss of a perfect absorber with that gap, a film's efficiency would be 12.6%. With so indirect a gap a real film also absorbs with a phonon's help, as silicon does, and could be far more efficient.", "The remaining notes are on the crystal's structure and ground state.", "Learned potentials relaxed some other structures of this formula and put them higher, and DFT didn't calculate them, so one may still be lower.", "In r²SCAN, a gap as narrow as this crystal's is often half the real one, or less."], "on_the_method": {"known_error": "We have no test with 4f electrons held in the core, and in our tests on 54 other crystals with direct gaps over 1.2 eV, it missed the refractive index measured below the gap by 3% on average."}}, "run_times": {"this_property": ["Our DFT code, HSE06 single point with band energies (24 atoms, 36 k-points, bands at 6 k-points): 8.8 min on 32 vCPUs (AMD EPYC).", "Our DFT code, r²SCAN single point with independent-particle optics, 2 runs (24 atoms, 80 k-points): 24 s (1 k-point for the optics, 75 empty bands) and 10 min (141 empty bands) on 16 vCPUs (AMD EPYC).", "Together these used 7.6 vCPU-hours."]}}